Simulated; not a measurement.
{"formula": "ZnNi9O10", "space_group": "P-1", "property": "orbital make-up of the electronic states", "method": {"name": "r²SCAN+U (U = 2.4 eV on Ni), with Löwdin's projections of the states", "program": "our DFT code", "known_error": "In our tests on eleven compounds of Cr to Ni, VASP's U, which acts on other orbitals than our DFT code's, gave the d states 1 to 9 points more of the valence edge, in one made the lowest empty state another band's, and moved the d states' centre up by up to 0.4 eV and the anion's p down by up to 0.6 in the five where those were compared, while another choice of orbitals often changes a share by 10 to 60% of itself."}, "notes": ["Our DFT code projects the states on free atoms' orbitals, made orthogonal by Löwdin's method, and our own script averages over energy, so counts and shares are approximate.", "A shell's centre is the mean energy of the middle 80% of its filled states, over all its element's atoms, and its marks are the means around their 10% and 90% points. Its count includes its share of the bonds, so a formally empty shell has one too.", "What a shell has below the lowest energy that is counted, as in the 2s bands of N, O and F, is left out, so its count can be short.", "In our tests against measurement (in arXiv:1505.05245 and arXiv:2007.11150), r²SCAN put the d states of Zn and Cd 1.6 to 3.2 eV too high.", "Energies are from the valence-band top, and states are counted down to −12 eV, or −17 for Zn 3d. A shell may have gaps between its marks, so its centre is a mean and needn't be a level. Weight in a distant band can pull a mark far out, and the centre too.", "The U lowers the filled states of the shell that it acts on and raises the empty ones, so these figures depend on its size.", "The shares of the highest filled and the lowest empty state are means over any states that are degenerate with them. Those within 0.3 eV can differ, since a flatter band nearby can outweigh that state.", "The rest of the states lies in shells that aren't named, such as most elements' outer s, or in no orbital, as between the atoms. At the lowest empty state it is so large that the named shells are a poor description. Most metals' empty p shells aren't projected on, so their neighbours' counts and shares take in part of that weight.", "The remaining notes are on the crystal's structure and ground state.", "In our tests on oxides of divalent Mn or Ni, the gap in r²SCAN with a U was mostly too narrow, by up to 1.8 eV.", "r²SCAN+U can choose the wrong magnetic order, or give one to a crystal that really has none."], "values": {"filled_shells": {"Zn 3d": {"electrons_per_atom": 9.9, "centre_eV": -4.89, "lower_mark_eV": -6.1, "upper_mark_eV": -2.7}, "Ni 3d": {"electrons_per_atom": 8.2, "centre_eV": -2.84, "lower_mark_eV": -5.5, "upper_mark_eV": -1.1}, "O 2p": {"electrons_per_atom": 5.3, "centre_eV": -3.38, "lower_mark_eV": -6.2, "upper_mark_eV": -0.8}}, "shares_within_0.3_eV_of_the_valence_band_top_percent": {"O 2p": 67, "Ni 3d": 25, "Zn 3d": 6, "the rest": 2}, "shares_within_0.3_eV_of_the_conduction_band_bottom_percent": {"Ni 3d": 74, "O 2p": 4, "the rest": 23}, "shares_of_the_highest_filled_state_percent": {"O 2p": 70, "Ni 3d": 21, "Zn 3d": 8, "the rest": 1}, "shares_of_the_lowest_empty_state_percent": {"O 2p": 1, "the rest": 99}, "other_spins_edge_below_the_valence_band_top_eV": 0.27, "other_spins_edge_above_the_conduction_band_bottom_eV": 0.05, "top_and_bottom_have_opposite_spins": false}, "structure": {"cell": {"a": 5.137, "b": 5.924, "c": 6.625, "alpha": 102.82, "beta": 97.42, "gamma": 106.81}, "sites": [["Zn", "1a", 0, 0, 0], ["Ni", "1c", 0, 0.5, 0], ["Ni", "2i", 0.2002, 0.4004, 0.4005], ["Ni", "2i", 0.2008, 0.8998, 0.3998], ["Ni", "2i", 0.3988, 0.3, 0.7992], ["Ni", "2i", 0.3998, 0.7996, 0.7998], ["O", "2i", 0.0995, 0.4504, 0.7002], ["O", "2i", 0.1006, 0.9493, 0.6976], ["O", "2i", 0.3017, 0.3524, 0.101], ["O", "2i", 0.3025, 0.849, 0.1009], ["O", "2i", 0.5002, 0.7497, 0.5009]], "relaxed_in": "r²SCAN+U (U = 2.4 eV on Ni)", "starting_structure": "a calculated one from the Materials Project"}, "ground_state": {"method": "r²SCAN+U", "program": "our DFT code", "energy_above_hull_meV_per_atom": 13, "magnetic_order": "ferrimagnetic"}, "run_times": {"this_property": ["Our DFT code, r²SCAN+U single point with density of states (20 atoms, 100 k-points, 1,080-point k-mesh for the density of states, spin-polarised): 4.5 min on 16 vCPUs (AMD EPYC)."]}}